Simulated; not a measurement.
{"formula": "SrSn4Te5", "space_group": "Immm", "property": "surface energy and band edges", "of": {"face": "(1 0 3)", "termination": "half a plane of SrTe, with SnTe at 0.74 Å beneath it as cut"}, "method": {"name": "r²SCAN+rVV10 on a slab, with HSE06 for the band edges that are marked so", "program": "dft", "known_error": "In our tests on ten faces, ionisation energies were on average 0.4 eV off in HSE06 and 0.8 in r²SCAN, and up to 1.1 and 1.7 too low (MgO), and seven faces' affinities 0.3 and 0.4 eV off on average, and up to 0.9 and 1.2; the surface energy is untested."}, "notes": ["The cut leaves half of one plane on each side, and a face that ends in a whole plane can have very different values.", "The cut breaks 9.4 Sn–Te (3.16 to 3.23 Å) and 2.4 Sr–Te (3.30 Å) bonds per nm², for the two new faces together.", "The slab is bare and stoichiometric. A learned potential (PET-OMat) chose its cut and starting positions, from which r²SCAN+rVV10 relaxed it, with its middle held. A reconstruction may have been missed.", "The remaining notes are on the crystal's structure and ground state.", "The ground state's two gaps alone don't show whether spin–orbit coupling has inverted the bands.", "Without spin–orbit coupling, a narrow gap in r²SCAN+rVV10 of a compound of Sb, Te, Hg or Tl can be too wide as well as too narrow.", "With spin–orbit coupling a gap in r²SCAN+rVV10 is usually too narrow, unless the bands are inverted, so it needn't be nearer the real one than the gap without."], "caution": "Some of these results are doubtful; see the notes after them.", "values": {"surface_energy_J_per_m2": 0.39, "ionisation_energy_eV": 4.0, "electron_affinity_eV": 3.5, "ionisation_energy_hse06_eV": 4.08, "electron_affinity_hse06_eV": 3.39, "gap_at_face_eV": 0.5, "tensile_surface_stress_averaged_over_directions_N_per_m": -0.1, "outer_atoms_move_out_from_slab_middle_A": {"Te": 0.01, "Sr": -0.07}}, "structure": {"cell": {"a": 4.526, "b": 6.401, "c": 22.737}, "sites": [["Sr", "2a", 0, 0, 0], ["Sn", "4i", 0, 0, 0.2024], ["Sn", "4i", 0, 0, 0.3989], ["Te", "2d", 0.5, 0, 0.5], ["Te", "4j", 0.5, 0, 0.1054], ["Te", "4j", 0.5, 0, 0.3013]], "relaxed_in": "r²SCAN+rVV10", "starting_structure": "a calculated one from the Alexandria database", "slab": {"atoms": 100, "thickness_A": 19.4, "surface_cell": {"a": 6.4, "b": 26.48, "gamma": 90.0}}}, "ground_state": {"method": "r²SCAN+rVV10", "program": "dft", "energy_above_hull_meV_per_atom": 28, "magnetic_order": "none"}, "notes_on_the_results": {"notes": ["The final run, on a finer mesh than the relaxation's, leaves forces of up to 0.11 eV/Å, so the moves are rough.", "The values leave out spin–orbit coupling, which takes the crystal's gap from 0.50 to 0.32 eV, and can move both band edges. If it inverts the bands, the real face may have states that cross the gap.", "Another cut of this face gives 0.36 J/m²."]}, "run_times": {"this_property": ["The learned potential PET-OMat, first guess at the structure, which DFT may not use (10 atoms): 10 s on 4 vCPUs (AMD EPYC).", "The learned potential PET-OMat, screening and relaxations of candidate slabs, 3 runs (at most 128 atoms): from 84 s (1 face) to 5.4 min (14 faces) on 16 vCPUs (AMD EPYC), summing to 8.4 min.", "r²SCAN+rVV10 relaxation in a fixed cell, 8 runs (cell with vacuum): from 44 s (40 atoms, 8 k-points, 4 steps) to 4.3 min (100 atoms, 4 k-points, 6 steps) on 16 vCPUs, summing to 15 min.", "r²SCAN+rVV10 single point, 15 runs: from 7 s (10 atoms, 110 k-points) to 4.6 min (80 atoms, 12 k-points, cell with vacuum) on 16 vCPUs, summing to 17 min.", "r²SCAN+rVV10 single point (10 atoms, 135 k-points): 30 s on 4 vCPUs (Intel Xeon).", "r²SCAN+rVV10 single point with band energies, 4 runs (cell with vacuum): from 2.5 min (50 atoms, 15 k-points, bands at 17 k-points) to 8.5 min (80 atoms, 12 k-points, bands at 14 k-points) on 16 vCPUs (Intel Xeon), summing to 22 min.", "r²SCAN+rVV10 single point with band energies (10 atoms, 64 k-points, bands at 1 k-point): 17 s on 4 vCPUs (Intel Xeon).", "HSE06 single point with band energies (10 atoms, 64 k-points, bands at 8 k-points): 31 s on 16 vCPUs (AMD EPYC).", "HSE06 single point, 4 runs (cell with vacuum): from 3.3 min (60 atoms, 3 k-points) to 11 min (60 atoms, 4 k-points) on 16 vCPUs, summing to 23 min.", "Together these used 23 vCPU-hours.", "These runs were for 4 cuts of its faces together."]}}